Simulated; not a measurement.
{"formula": "CsYCuBr5", "space_group": "C2/c", "property": "relaxed structure and formation energy", "method": {"name": "r²SCAN+rVV10", "program": "dft"}, "notes": ["A learned potential took the relaxation's first steps, and DFT finished it. No distortion of lower symmetry was looked for, except any that an order of spins or orbitals brings, so the crystal may be unstable against one.", "The hull is built from a list of measured and predicted phases of these elements, in the same method. Most of those were relaxed by a learned potential and then loosely by DFT, which in a few left the potential's cell as it was.", "In our tests the cohesive energies of 22 transition metals missed by 0.4 eV per atom on average, and a compound carries its elements' errors in proportion.", "A label such as Br1 counts that element's sites, in the structure's order.", "The formation energy is relative to bcc Cs, hcp Y (ferromagnetic in r²SCAN+rVV10, unlike the real metal; the moments lower that metal by about 40 meV per Y atom), fcc Cu and solid Br₂.", "Our list of phases has no other structure of this formula, so none was compared.", "r²SCAN binds monovalent Cu in halides too weakly against divalent Cu and the metal, by 0.3 to 0.5 eV for each Cu atom in our tests against measurement. So it makes the real CuCl, CuBr and CuI unstable, and halides with less Cu too stable.", "r²SCAN+rVV10 puts Cu's and Ag's filled d levels too high, so such a compound's gap is typically 1 to 2 eV too narrow, and can close."], "values": {"formation_energy_eV_per_atom": -1.644, "energy_above_hull_meV_per_atom": 70, "cohesive_energy_eV_per_atom": 3.73, "band_gap_eV": 2.23, "gap_is_direct": true, "least_direct_gap_eV": 2.23, "density_g_per_cm3": 4.15, "volume_Å3_per_atom": 34.24, "magnetic_order": "none", "dimensions_of_bonding": 3, "is_polar": false, "nearest_neighbours_Å": {"Cu–Br": 2.44, "Y–Br": 2.76, "Cs–Br": 3.46}, "neighbours": {"Cs": "9 Br (5 at 3.46 to 3.49 and 4 at 3.94 to 4.32 Å) and 1 Cu at 4.04 Å [2 more Br at 5.17 Å]", "Y": "6 Br (2 at 2.76, 2 at 2.80 and 2 at 2.82 Å) [YBr₆ octahedron, angles 86 to 94°]", "Cu": "4 Br (2 at 2.44 and 2 at 2.50 Å) [CuBr₄ tetrahedron, angles 99 to 118°]", "Br1": "2 Y at 2.76 Å (140° apart) and 1 Cs at 3.46 Å", "Br2": "1 Cu at 2.44 Å, 1 Y at 2.80 Å and 2 Cs at 3.48 and 3.94 Å", "Br3": "1 Cu at 2.50 Å, 1 Y at 2.82 Å and 2 Cs at 3.49 and 4.32 Å"}, "lowest_mixture_of_other_formulas": [{"formula": "Cs3Y2Br9", "space_group": "R-3c", "share_of_atoms": 0.438, "formation_energy_eV_per_atom": -2.172, "structure_is_from": "the Materials Project"}, {"formula": "CsY2Br7", "space_group": "Pnma", "share_of_atoms": 0.312, "formation_energy_eV_per_atom": -2.16, "structure_is_by_analogy": true}, {"formula": "Cu3Br4", "space_group": "P-43m", "share_of_atoms": 0.219, "formation_energy_eV_per_atom": -0.405, "structure_is_from": "OQMD"}, {"formula": "Cu", "share_of_atoms": 0.031}], "energy_above_that_mixture_meV_per_atom": 70}, "structure": {"cell": {"a": 9.263, "b": 12.256, "c": 10.345, "beta": 111.1}, "sites": [["Cs", "4e", 0, 0.3604, 0.25], ["Y", "4a", 0, 0, 0], ["Cu", "4e", 0, 0.6898, 0.25], ["Br", "4e", 0, 0.0777, 0.25], ["Br", "8f", 0.1091, 0.2063, 0.6062], ["Br", "8f", 0.2, 0.415, 0.9376]], "relaxed_in": "r²SCAN+rVV10", "before_relaxation": {"source": "a calculated one from the Alexandria database", "space_group": "C2/c", "cell": {"a": 9.601, "b": 12.667, "c": 10.65, "beta": 113.19}, "sites": [["Cs", "4e", 0, 0.3494, 0.25], ["Y", "4a", 0, 0, 0], ["Cu", "4e", 0, 0.6915, 0.25], ["Br", "4e", 0, 0.0703, 0.25], ["Br", "8f", 0.0987, 0.2035, 0.6065], ["Br", "8f", 0.2009, 0.4231, 0.9217]]}}, "notes_on_the_results": {"notes": ["Through its 6 Br, Y shares corners with 2 Y (Y–Br–Y 140°) and 4 Cu. Through its 4 Br, Cu shares corners with 4 Y. That count leaves out Cs.", "No moments survive from a start with parallel spins.", "The band gap is direct, at Γ."], "on_the_method": {"known_error": "On compounds with a large volume per atom in our tests, it missed measured formation enthalpies by 0.06 eV per atom and volumes by 1.7% on average. Its competing phases and elements may have used any of our builds. Put on one zero, their energies agreed within 0.13 meV per atom in nine of ten, but about one magnetic run in fifty ended in another state."}}, "run_times": {"relaxation_and_ground_state": ["The learned potential PET-MAD, first guess at the structure, which DFT may not use (16 atoms): 13 s on 4 vCPUs (Intel Xeon).", "r²SCAN+rVV10 single point, 2 runs (16 atoms): 9 s (18 k-points, spin-polarised) and 12 s (84 k-points) on 16 vCPUs (Intel Xeon).", "r²SCAN+rVV10 relaxation (16 atoms, 18 k-points, 7 steps): 20 s on 16 vCPUs (Intel Xeon).", "r²SCAN+rVV10 single point with band energies (16 atoms, 18 k-points, bands at 52 k-points): 15 s on 16 vCPUs (Intel Xeon).", "r²SCAN+rVV10 single point with band energies (16 atoms, 18 k-points, bands at 5 k-points): 26 s on 4 vCPUs (Intel Xeon).", "Together these used 18 vCPU-minutes."]}}